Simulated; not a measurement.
{"formula": "Mo3CoPtN", "space_group": "P2_13", "property": "relaxed structure and formation energy", "method": {"name": "r²SCAN", "program": "dft", "known_error": "On magnetic metals in our tests, it missed measured formation enthalpies by 0.08 eV per atom and volumes by 2% on average. Its competing phases and elements may have used any of our builds. Put on one zero, their energies agreed within 0.13 meV per atom in nine of ten, but about one magnetic run in fifty ended in another state."}, "notes": ["A learned potential took the relaxation's first steps, and DFT finished it. No distortion of lower symmetry was looked for, except any that an order of spins or orbitals brings, so the crystal may be unstable against one.", "The values with spin–orbit coupling rest on a further run, with no atom moved and the spins started along c. All the others leave it out.", "The hull is built from a list of measured and predicted phases of these elements, in the same method. Most of those were relaxed by a learned potential and then loosely by DFT, which in a few left the potential's cell as it was.", "In our tests the cohesive energies of 22 transition metals missed by 0.4 eV per atom on average, and a compound carries its elements' errors in proportion.", "The states at the Fermi level are averaged over about 0.1 eV.", "Our list of phases has no other structure of this formula, so none was compared.", "r²SCAN can give a metal moments that are too large, or that the real one lacks, and can choose the wrong order."], "values": {"formation_energy_eV_per_atom": -0.325, "energy_above_hull_meV_per_atom": 0, "cohesive_energy_eV_per_atom": 5.67, "band_gap_eV": 0.0, "states_at_fermi_level_per_eV_per_atom": 0.72, "unenhanced_sommerfeld_coefficient_mJ_per_K2_per_mol_of_atoms": 1.7, "density_g_per_cm3": 12.03, "volume_Å3_per_atom": 12.79, "magnetic_order": "ferromagnetic", "kind_of_order_is_decided_in_this_method": true, "net_moment_μB_per_formula_unit": 1.56, "formation_energy_with_spin_orbit_eV_per_atom": -0.325, "band_gap_with_spin_orbit_eV": 0.0, "states_at_fermi_level_with_spin_orbit_per_eV_per_atom": 0.73, "dimensions_of_bonding": 3, "is_polar": false, "nearest_neighbours_Å": {"Mo–N": 2.1, "Co–Pt": 2.52}, "neighbours": {"Mo": "2 N at 2.10 and 2.14 Å (155° apart), 3 Co (1 at 2.70, 1 at 2.78 and 1 at 2.92 Å), 6 Mo (2 at 2.75, 2 at 2.86 and 2 at 2.90 Å) and 3 Pt (1 at 2.80, 1 at 2.81 and 1 at 2.85 Å)", "Co": "3 Pt at 2.52 Å and 9 Mo (3 at 2.70, 3 at 2.78 and 3 at 2.92 Å)", "Pt": "3 Co at 2.52 Å and 9 Mo (3 at 2.80, 3 at 2.81 and 3 at 2.85 Å)", "N": "6 Mo (3 at 2.10 and 3 at 2.14 Å)"}, "lowest_mixture_of_other_formulas": [{"formula": "MoPt", "space_group": "Pmma", "share_of_atoms": 0.333, "formation_energy_eV_per_atom": -0.348, "structure_is_from": "the Materials Project"}, {"formula": "Mo5N6", "space_group": "P6_3/mcm", "share_of_atoms": 0.306, "formation_energy_eV_per_atom": -0.595, "structure_is_by_analogy": true}, {"formula": "Mo", "share_of_atoms": 0.194}, {"formula": "Co", "share_of_atoms": 0.167}], "energy_above_that_mixture_meV_per_atom": -27}, "structure": {"cell": {"a": 6.746}, "sites": [["Mo", "12b", 0.0403, 0.1275, 0.8055], ["Co", "4a", 0.1858, 0.1858, 0.1858], ["Pt", "4a", 0.5635, 0.5635, 0.5635], ["N", "4a", 0.874, 0.874, 0.874]], "relaxed_in": "r²SCAN", "before_relaxation": {"source": "a guess, made by putting other elements into another crystal's structure, and relaxing or resizing it with learned potentials", "space_group": "P2_13", "cell": {"a": 6.732}, "sites": [["Mo", "12b", 0.04, 0.1281, 0.8058], ["Co", "4a", 0.1867, 0.1867, 0.1867], ["Pt", "4a", 0.5644, 0.5644, 0.5644], ["N", "4a", 0.8746, 0.8746, 0.8746]]}}, "notes_on_the_results": {"notes": ["The formation energy is relative to bcc Mo, ferromagnetic fcc Co (lower in r²SCAN than its usual form), fcc Pt and N₂ molecules.", "The relaxed crystal is itself among the listed phases, one built by analogy with a form of Mo₃FePtN."]}, "run_times": {"relaxation_and_ground_state": ["The learned potential PET-OMat, first guess at the structure, which DFT may not use (24 atoms): 10 s on 4 vCPUs (AMD EPYC).", "r²SCAN single point, 3 runs (24 atoms): from 16 s (108 k-points, light settings) to 71 s (108 k-points, spin-polarised, light settings) on 4 vCPUs (Intel Xeon), summing to 1.8 min.", "r²SCAN single point, 9 runs (spin-polarised): from 22 s (24 atoms, 432 k-points) to 4.0 min (48 atoms, 54 k-points, light settings) on 16 vCPUs, summing to 20 min.", "r²SCAN relaxation, 2 runs (spin-polarised, 6 steps): 48 s (24 atoms, 128 k-points) and 5.0 min (48 atoms, 64 k-points) on 16 vCPUs (Intel Xeon).", "r²SCAN single point with band energies (24 atoms, 432 k-points, bands at 58 k-points, spin-polarised): 1.9 min on 16 vCPUs (Intel Xeon).", "r²SCAN single point with density of states (24 atoms, 54 k-points, 432-point k-mesh for the density of states, spin-polarised): 34 s on 16 vCPUs (Intel Xeon).", "r²SCAN+SOC single point with density of states (24 atoms, 54 k-points, 432-point k-mesh for the density of states): 4.0 min on 16 vCPUs (Intel Xeon).", "Together these used 8.6 vCPU-hours."]}}